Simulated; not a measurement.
{"formula": "EuTl2", "space_group": "P6_3/mmc", "property": "shifts of the vibrations at Γ with pressure", "method": {"name": "harmonic modes at Γ, from force constants by displacements in r²SCAN, in cells with 2% less and more volume, with the shape and atoms relaxed, in the same magnetic order", "program": "The DFT code, with our own scripts for the modes and their slopes", "known_error": "In our only test on a metal, Sb, the slope was nearly twice the measured one, while in 14 insulators without moments, half of 62 measured slopes, all under 10 cm⁻¹ per GPa, were met within 0.4."}, "notes": ["A Grüneisen parameter is −d ln ν/d ln V, and a slope is that times the frequency over the bulk modulus, both at zero pressure and 0 K.", "Under 50 cm⁻¹ neither a Grüneisen parameter nor a slope counts as a value, since a small error in the forces can change them much.", "In our tests, two codes' Grüneisen parameters differed by up to 0.15 for lines above 170 cm⁻¹, and mostly by up to 0.4 for those from 90 to 150, and none under 90 was compared. For a line near 90 cm⁻¹ that pressure softens fast, they were −5.9 and −4.4.", "In our tests on 20 non-magnetic metals in r²SCAN, 1.5 times the k-points along each axis changed the highest line's Grüneisen parameter by 3% or less in 18, and by 10 and 14% in the other two.", "The magnetic order lowers the symmetry, and so splits some lines. Their means are given.", "The k-points can move a metal's low modes far: in our tests a denser mesh raised one by half in one metal, and made a large imaginary one real in another.", "The vibrations are calculated without spin–orbit coupling, which can shift them with such heavy atoms.", "The remaining notes are on the crystal's structure and ground state.", "r²SCAN puts Eu's filled 4f levels too high, which narrows the gap of a compound of divalent Eu or closes it, and its volume can be 5% too small.", "r²SCAN can choose the wrong magnetic order in a metal."], "caution": "Some of these results are doubtful; see the notes after them.", "values": {"highest_mode_slope_cm-1_per_GPa": 5.3, "highest_mode_gruneisen_parameter": 1.7, "least_gruneisen_parameter_of_modes_from_50_cm-1": 0.4, "modes": [{"frequency_cm-1": 46, "symmetry": "E2u", "allowed_in": "neither Raman nor infrared", "gruneisen_parameter": null, "slope_cm-1_per_GPa": null, "kinetic_energy_and_motion": "Tl 100%"}, {"frequency_cm-1": 57, "symmetry": "B1g", "allowed_in": "neither Raman nor infrared", "gruneisen_parameter": 0.4, "slope_cm-1_per_GPa": 0.7, "kinetic_energy_and_motion": "Tl 98%"}, {"frequency_cm-1": 63, "symmetry": "E2g", "allowed_in": "Raman", "gruneisen_parameter": 2.1, "slope_cm-1_per_GPa": 3.8, "kinetic_energy_and_motion": "Eu 85%"}, {"frequency_cm-1": 68, "symmetry": "A2u", "allowed_in": "infrared", "gruneisen_parameter": 1.7, "slope_cm-1_per_GPa": 3.2, "kinetic_energy_and_motion": "Eu 73%, Tl 27%"}, {"frequency_cm-1": 71, "symmetry": "B2u", "allowed_in": "neither Raman nor infrared", "gruneisen_parameter": 2.2, "slope_cm-1_per_GPa": 4.4, "kinetic_energy_and_motion": "Tl 100%"}, {"frequency_cm-1": 81, "symmetry": "A1g", "allowed_in": "Raman", "gruneisen_parameter": 1.5, "slope_cm-1_per_GPa": 3.4, "kinetic_energy_and_motion": "Tl 100%"}, {"frequency_cm-1": 84, "symmetry": "E1u", "allowed_in": "infrared", "gruneisen_parameter": 1.8, "slope_cm-1_per_GPa": 4.3, "kinetic_energy_and_motion": "Eu 73%, Tl 27%"}, {"frequency_cm-1": 88, "symmetry": "B1g", "allowed_in": "neither Raman nor infrared", "gruneisen_parameter": 1.9, "slope_cm-1_per_GPa": 4.8, "kinetic_energy_and_motion": "Eu 98%"}, {"frequency_cm-1": 106, "symmetry": "E1g", "allowed_in": "Raman", "gruneisen_parameter": 1.7, "slope_cm-1_per_GPa": 5.2, "kinetic_energy_and_motion": "Tl 100%"}, {"frequency_cm-1": 110, "symmetry": "E2g", "allowed_in": "Raman", "gruneisen_parameter": 1.7, "slope_cm-1_per_GPa": 5.3, "kinetic_energy_and_motion": "Tl 85%"}], "bulk_modulus_GPa": 35, "percent_change_of_axes_for_1_percent_of_volume": {"a": 0.23, "c": 0.55}}, "structure": {"cell": {"a": 5.083, "c": 8.076}, "sites": [["Eu", "2b", 0, 0, 0.25], ["Tl", "4f", "1/3", "2/3", 0.0487]], "relaxed_in": "r²SCAN", "starting_structure": "a measured one from the Crystallography Open Database"}, "ground_state": {"method": "r²SCAN", "program": "dft", "energy_above_hull_meV_per_atom": 0, "magnetic_order": "antiferromagnetic"}, "notes_on_the_results": {"notes": ["If it's really a metal, free electrons largely hide the infrared lines.", "A separate calculation of its harmonic spectrum, by frozen waves, found no imaginary mode at its own wavevectors.", "The remaining notes are on the crystal's structure and ground state.", "Learned potentials relaxed some other structures of this formula and put them higher, and DFT didn't calculate them, so one may still be lower.", "Spin–orbit coupling takes the ground state's density of states at the Fermi level from 0.20 to 0.26 per eV per atom."]}, "run_times": {"this_property": ["r²SCAN relaxation in a fixed cell, 6 runs (12 atoms, 240 k-points, spin-polarised): from 23 s (1 step) to 38 s (3 steps) on 16 vCPUs (AMD EPYC), summing to 3.1 min.", "r²SCAN finite-difference Γ-point phonons with their ground state, 3 runs (12 atoms, 240 k-points, spin-polarised): 15 to 26 min each on 16 vCPUs (Intel Xeon), summing to 56 min.", "Together these used 16 vCPU-hours."]}}